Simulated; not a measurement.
{"formula": "PrCoSb2", "space_group": "P4/nmm", "property": "altermagnetism and spin splitting", "method": {"name": "r²SCAN", "program": "our DFT code", "known_error": "Its classing of a given order agreed with a second analysis for all 137 antiferromagnets in our tests, so it is as sure as the calculated order and structure."}, "notes": ["The class leaves out the moments of the 4f electrons that are held in the core, and so holds only while those have no order of their own.", "The values leave out spin–orbit coupling.", "The remaining notes are on the crystal's structure and ground state.", "Pr is calculated as trivalent, with its 4f electrons held in the core, so their moment and levels are left out. Its PAW file is pslibrary's, regenerated with an added f projector that was set by agreement with VASP.", "r²SCAN puts the magnetic metals Cr, Fe and Co too low in energy beside many of their compounds, so one that has been made can seem unstable, most of all where that element is among its competing phases.", "The ground state's values with spin–orbit coupling are our DFT code's without it, plus the changes that VASP finds in r²SCAN, since our DFT code can't add it with our PAW files that hold 4f electrons in the core.", "r²SCAN can give a metal moments that are too large, or that the real one lacks, and can choose the wrong order."], "caution": "The crystal's structure or ground state is in some doubt; see the notes after the results.", "structure": {"origin_choice": 2, "cell": {"a": 4.399, "c": 9.953}, "sites": [["Pr", "2c", 0.25, 0.25, 0.2403], ["Co", "2a", 0.75, 0.25, 0], ["Sb", "2b", 0.75, 0.25, 0.5], ["Sb", "2c", 0.25, 0.25, 0.8695]], "relaxed_in": "r²SCAN", "starting_structure": "a calculated one from the Materials Project"}, "values": {"is_altermagnet_without_4f_moments": false, "largest_spin_moment_within_a_sphere_without_4f_moments_μB": 1.41}, "ground_state": {"method": "r²SCAN", "program": "our DFT code", "energy_above_hull_meV_per_atom": 88, "magnetic_order_without_4f_moments": "antiferromagnetic"}, "notes_on_the_results": {"notes": ["In the calculated order, spins are opposed in 1/4 of the Co–Co pairs at 3.11 Å and in half at 4.40 Å. The real crystal's pattern can be another.", "It isn't an altermagnet, since a translation takes one spin's atoms to the other's, which makes the two spins' bands the same at every k-point. None of the orders that were searched is one.", "The remaining notes are on the crystal's structure and ground state.", "In its magnetic order, a distortion strains the crystal by up to 0.2% and shifts atoms by up to 0.04 Å, which is averaged out in the structure that is given."]}}